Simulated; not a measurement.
{"formula": "La2Co", "space_group": "C2/m", "property": "optical response and colour of a metal", "method": {"name": "r²SCAN+rVV10", "program": "dft", "known_error": "In our tests on 21 metals, its reflectance near 633 nm missed the measured one by 4 percentage points in the median, but by 19 to 28 in copper, TiN and AuAl₂, and in an earlier test by 38 in VN."}, "notes": ["The spectrum is that of independent particles, without local fields or spin–orbit coupling. The free electrons' damping isn't calculated, but taken as 0.1 eV. The transitions between bands are smeared by 0.1 eV, and their lifetimes, which would smooth peaks and dips, are left out.", "A reflectance is a flat surface's at normal incidence, and the colour is that of its mirror reflection in daylight. They and ε are means over polarisations. The film is free-standing and has that mean ε, and the sunlight is AM1.5G. The sphere is far smaller than the wavelength, and a value for a range is a mean over photon energy.", "r²SCAN+rVV10 misplaces the f levels of La, so the transitions from or to them are unreliable.", "The lowest plasmon is taken as the first energy at which ε₁ rises through zero with an ε₂ under 2, or under 5 if that zero is sharp. The strongest peak of energy loss can lie far higher. Over 8 eV ε₁ often grazes zero, so the plasmon can be many eV wide, and another zero could have counted. Its energy hasn't been tested against measurement.", "The remaining notes are on the crystal's structure and ground state.", "r²SCAN puts the magnetic metals Cr, Fe and Co too low in energy beside many of their compounds, so one that has been made can seem unstable, most of all where that element is among its competing phases."], "values": {"unscreened_plasma_energy_of_free_electrons_eV": 2.9, "least_unscreened_plasma_energy_over_polarisations_eV": 1.84, "polarisation_of_plasmon_and_onset": "in the direction in which the crystal conducts best", "lowest_plasmon_eV": 10.73, "interband_onset_eV": null, "reflectance_percent": {"450 nm": 58, "550 nm": 59, "633 nm": 57, "650 nm": 57}, "permittivity_at_633_nm": {"ε1": 0.23, "ε2": 26}, "interband_ε2": {"0.5 eV": 57, "0.75 eV": 54, "1 eV": 39, "1.25 eV": 32, "1.5 eV": 29, "2 eV": 26, "3 eV": 15, "5 eV": 5.4}, "colour_CIELAB": {"L*": 81, "a*": -1, "b*": 0, "C*": 1}, "sunlight_absorbed_by_an_opaque_piece_percent": 40, "daylight_through_a_10_nm_film_percent": 18, "width_of_hyperbolic_range_eV": 0.0, "absorption_of_a_small_sphere_in_water_um2_per_um3": {"400 to 700 nm": 13, "700 to 1350 nm": 4.4}, "mean_interband_ε2_from_800_to_2500_nm": 41}, "structure": {"cell": {"a": 13.098, "b": 3.829, "c": 8.707, "beta": 130.36}, "sites": [["La", "4i", 0.0609, 0, 0.3553], ["La", "4i", 0.2858, 0, 0.8567], ["Co", "4i", 0.4098, 0, 0.3093]], "relaxed_in": "r²SCAN+rVV10", "starting_structure": "a calculated one from the Open Quantum Materials Database"}, "ground_state": {"method": "r²SCAN+rVV10", "program": "dft", "energy_above_hull_meV_per_atom": 60, "magnetic_order": "none"}, "notes_on_the_results": {"notes": ["The free electrons' plasma energy is 2.90 eV (3.6 along b, 2.9 at 10° from a and 1.8 at 30° from c). The plasmon is given for light polarised in the direction in which the crystal conducts best. That polarisation's ε₁ first rises through zero at 1.02 eV, but with an ε₂ of 41 that is too damped to count as a plasmon. The lowest zero that is sharp, or has little loss, is the plasmon at 10.73 eV.", "For light polarised in the direction in which the crystal conducts best, the ε₂ of the transitions between bands is already over 1 at 0.3 eV, the lowest energy that is looked at, so no onset is given. A clear window, in which it stays under 1 just above the plasmon, is looked for only where the plasmon lies under 5 eV.", "At 633 nm, by axis, ε is −3.4 + 30i along b, −0.08 + 25i at 55° from a and 4.2 + 22i at 15° from c. Depending on the polarisation, the reflectance runs from 52 to 62%, a contrast of 10 points.", "The absorption of a small sphere of it in water has no strong, clear peak between 0.5 and 5 eV, but rises to 97 μm² per μm³ by 5 eV. The sphere's plasmon needs ε₁ near −3.5 and a small ε₂.", "From 0.3 eV, the lowest energy that is looked at, to 2.46 eV, ε₁ is negative for one polarisation and positive for another. But to count as hyperbolic it has to be larger in size than ε₂ in both, and no such range is 0.05 eV wide. Within that stretch it comes nearest at 0.33 eV, where ε is −55 + 98i along b and 27 + 47i nearly perpendicular to the ab plane.", "The remaining notes are on the crystal's structure and ground state.", "Another structure of this formula, one from Alexandria in space group Pnma, lies 39 meV per atom below the crystal."]}, "run_times": {"this_property": ["r²SCAN+rVV10 single point with independent-particle optics (6 atoms, 375 k-points, 104 empty bands, k·p interpolation between the k-points): 41 min on 4 vCPUs (AMD EPYC)."]}}